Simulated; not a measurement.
{"formula": "Ti3Ni4Ga2", "space_group": "P-3m1", "property": "relaxed structure and formation energy", "method": {"name": "r²SCAN", "program": "dft", "known_error": "On alloys and other crystals with few anions or none in our tests, it missed measured formation enthalpies by 0.05 eV per atom and volumes by 1.5% on average. Its competing phases and elements may have used one too. Put on one zero, their energies agreed within 0.13 meV per atom in nine of ten, but about one magnetic run in fifty ended in another state."}, "notes": ["A learned potential took the relaxation's first steps, and DFT finished it. No distortion of lower symmetry was looked for, except any that an order of spins or orbitals brings, so the crystal may be unstable against one.", "The hull is built from a list of measured and predicted phases of these elements, in the same method. Most of those were relaxed by a learned potential and then loosely by DFT, which in a few left the potential's cell as it was.", "In our tests the cohesive energies of 22 transition metals missed by 0.4 eV per atom on average, and a compound carries its elements' errors in proportion.", "The states at the Fermi level are averaged over about 0.1 eV.", "A label such as Ti1 counts that element's sites, in the structure's order.", "The formation energy is relative to ω-Ti (lower in r²SCAN than its usual form), ferromagnetic fcc Ni and α-Ga.", "Our list of phases has no other structure of this formula, so none was compared."], "values": {"formation_energy_eV_per_atom": -0.502, "energy_above_hull_meV_per_atom": 35, "cohesive_energy_eV_per_atom": 4.76, "band_gap_eV": 0.0, "states_at_fermi_level_per_eV_per_atom": 0.71, "unenhanced_sommerfeld_coefficient_mJ_per_K2_per_mol_of_atoms": 1.67, "density_g_per_cm3": 7.44, "volume_Å3_per_atom": 12.84, "magnetic_order": "none", "dimensions_of_bonding": 3, "is_polar": false, "nearest_neighbours_Å": {"Ni–Ga": 2.44, "Ti–Ni": 2.47}, "neighbours": {"Ti1": "8 Ni (6 at 2.49 and 2 at 2.64 Å) and 6 Ga at 2.95 Å", "Ti2": "7 Ni (3 at 2.47, 1 at 2.57 and 3 at 3.05 Å), 3 Ti at 2.70 Å and 4 Ga (1 at 2.81 and 3 at 2.84 Å)", "Ni1": "7 Ti (3 at 2.47, 1 at 2.64 and 3 at 3.05 Å), 1 Ni at 2.54 Å and 3 Ga at 2.55 Å", "Ni2": "4 Ga (1 at 2.44 and 3 at 2.59 Å), 4 Ti (3 at 2.49 and 1 at 2.57 Å) and 3 Ni at 2.78 Å", "Ga": "7 Ni (1 at 2.44, 3 at 2.55 and 3 at 2.59 Å) and 7 Ti (1 at 2.81, 3 at 2.84 and 3 at 2.95 Å)"}, "lowest_mixture_of_other_formulas": [{"formula": "TiNiGa", "space_group": "P-62m", "share_of_atoms": 0.5, "formation_energy_eV_per_atom": -0.58, "structure_is_from": "the Materials Project"}, {"formula": "Ti2Ni2Ga", "space_group": "P4_2/mnm", "share_of_atoms": 0.278, "formation_energy_eV_per_atom": -0.515, "structure_is_by_analogy": true}, {"formula": "TiNi3", "space_group": "P6_3/mmc", "share_of_atoms": 0.222, "formation_energy_eV_per_atom": -0.465, "structure_is_from": "the Materials Project"}], "energy_above_that_mixture_meV_per_atom": 35}, "structure": {"cell": {"a": 4.129, "c": 7.825}, "sites": [["Ti", "1a", 0, 0, 0], ["Ti", "2d", "1/3", "2/3", 0.4193], ["Ni", "2c", 0, 0, 0.3377], ["Ni", "2d", "1/3", "2/3", 0.0911], ["Ga", "2d", "1/3", "2/3", 0.779]], "relaxed_in": "r²SCAN", "before_relaxation": {"source": "a calculated one from the Alexandria database", "space_group": "P-3m1", "cell": {"a": 4.173, "c": 7.891}, "sites": [["Ti", "1a", 0, 0, 0], ["Ti", "2d", "1/3", "2/3", 0.4195], ["Ni", "2c", 0, 0, 0.3383], ["Ni", "2d", "1/3", "2/3", 0.0905], ["Ga", "2d", "1/3", "2/3", 0.7782]]}}, "notes_on_the_results": {"notes": ["The relaxed crystal is itself among the listed phases, one from Alexandria.", "No lower state came from starting with parallel or opposed spins."]}, "run_times": {"relaxation_and_ground_state": ["The learned potential PET-OMat, first guess at the structure, which DFT may not use (9 atoms): 10 s on 4 vCPUs (AMD EPYC).", "r²SCAN single point, 10 runs (9 atoms): from 9 s (450 k-points, light settings) to 30 s (375 k-points, spin-polarised, light settings) on 4 vCPUs (AMD EPYC), summing to 2.8 min.", "r²SCAN single point, 4 runs (18 atoms, spin-polarised, light settings): from 10 s (225 k-points) to 30 s (250 k-points) on 16 vCPUs (AMD EPYC), summing to 78 s.", "r²SCAN relaxation (9 atoms, 405 k-points, 5 steps): 10 s on 16 vCPUs (AMD EPYC).", "r²SCAN single point with band energies (9 atoms, 450 k-points, bands at 238 k-points): 7 s on 16 vCPUs (AMD EPYC).", "Together these used 37 vCPU-minutes."]}}